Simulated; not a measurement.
{"formula": "CaYPd6", "space_group": "P-6m2", "property": "relaxed structure and formation energy", "method": {"name": "r²SCAN", "program": "dft", "known_error": "On alloys and other crystals with few anions or none in our tests, it missed measured formation enthalpies by 0.05 eV per atom and volumes by 1.5% on average. Its competing phases and elements may have used any of our builds. Put on one zero, their energies agreed within 0.13 meV per atom in nine of ten, but about one magnetic run in fifty ended in another state."}, "notes": ["A learned potential took the relaxation's first steps, and DFT finished it. No distortion of lower symmetry was looked for, except any that an order of spins or orbitals brings, so the crystal may be unstable against one.", "The hull is built from a list of measured and predicted phases of these elements, in the same method. Most of those were relaxed by a learned potential and then loosely by DFT, which in a few left the potential's cell as it was.", "In our tests the cohesive energies of 22 transition metals missed by 0.4 eV per atom on average, and a compound carries its elements' errors in proportion.", "The states at the Fermi level are averaged over about 0.1 eV.", "A label such as Pd1 counts that element's sites, in the structure's order.", "The formation energy is relative to fcc Ca, hcp Y (ferromagnetic in r²SCAN, unlike the real metal; the moments lower that metal by about 40 meV per Y atom) and fcc Pd (ferromagnetic in r²SCAN, unlike the real metal; the moments lower that metal by about 10 meV per Pd atom).", "Our list of phases has no other structure of this formula, so none was compared."], "values": {"formation_energy_eV_per_atom": -0.673, "energy_above_hull_meV_per_atom": 54, "cohesive_energy_eV_per_atom": 4.52, "band_gap_eV": 0.0, "states_at_fermi_level_per_eV_per_atom": 0.45, "unenhanced_sommerfeld_coefficient_mJ_per_K2_per_mol_of_atoms": 1.06, "density_g_per_cm3": 9.21, "volume_Å3_per_atom": 17.3, "magnetic_order": "none", "dimensions_of_bonding": 3, "is_polar": false, "nearest_neighbours_Å": {"Pd–Pd": 2.83, "Ca–Pd": 2.91, "Y–Pd": 2.91}, "neighbours": {"Ca": "12 Pd (6 at 2.91 and 6 at 2.93 Å) [anticuboctahedron]", "Y": "12 Pd (6 at 2.91 and 6 at 2.93 Å) [anticuboctahedron]", "Pd1": "8 Pd (2 at 2.84, 4 at 2.85 and 2 at 3.02 Å), 2 Y at 2.91 Å and 2 Ca at 2.93 Å [anticuboctahedron]", "Pd2": "8 Pd (2 at 2.83, 4 at 2.85 and 2 at 3.02 Å), 2 Ca at 2.91 Å and 2 Y at 2.93 Å [anticuboctahedron]"}, "lowest_mixture_of_other_formulas": [{"formula": "CaPd3", "space_group": "R-3m", "share_of_atoms": 0.5, "formation_energy_eV_per_atom": -0.571, "structure_is_by_analogy": true}, {"formula": "YPd3", "space_group": "Pm-3m", "share_of_atoms": 0.5, "formation_energy_eV_per_atom": -0.883, "structure_is_from": "the Materials Project"}], "energy_above_that_mixture_meV_per_atom": 54}, "structure": {"cell": {"a": 5.854, "c": 4.663}, "sites": [["Ca", "1a", 0, 0, 0], ["Y", "1d", "1/3", "2/3", 0.5], ["Pd", "3j", 0.5051, 0.4949, 0], ["Pd", "3k", 0.8278, 0.1722, 0.5]], "relaxed_in": "r²SCAN", "before_relaxation": {"source": "a calculated one from the Alexandria database", "space_group": "P-6m2", "cell": {"a": 5.907, "c": 4.706}, "sites": [["Ca", "1a", 0, 0, 0], ["Y", "1d", "1/3", "2/3", 0.5], ["Pd", "3j", 0.5052, 0.4948, 0], ["Pd", "3k", 0.8275, 0.1725, 0.5]]}}, "notes_on_the_results": {"notes": ["No lower state came from starting with parallel spins."]}, "run_times": {"relaxation_and_ground_state": ["The learned potential PET-MAD, first guess at the structure, which DFT may not use (8 atoms): 17 s on 4 vCPUs (AMD EPYC).", "r²SCAN single point, 5 runs (8 atoms): from 9 s (80 k-points, spin-polarised) to 22 s (891 k-points) on 4 vCPUs (Intel Xeon), summing to 84 s.", "r²SCAN relaxation (8 atoms, 392 k-points, 6 steps): 23 s on 4 vCPUs (Intel Xeon).", "r²SCAN single point with band energies (8 atoms, 441 k-points, bands at 148 k-points): 31 s on 4 vCPUs (Intel Xeon).", "Together these used 10 vCPU-minutes."]}}